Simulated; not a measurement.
{"formula": "Ba2CrS4", "space_group": "Pnma", "property": "magnetic ordering temperature, exchange couplings and magnons", "method": {"name": "r²SCAN+rVV10 fit to collinear orders' energies, with a classical Monte Carlo", "program": "The DFT code and UppASD 6.0.2", "known_error": "On insulators in our tests, it came within a quarter of the measured ordering temperature for 8 of 17, and was mostly too high."}, "notes": ["These values belong to the calculated collinear order, which may well not be the real one, and another order would have others.", "The couplings are from the energies of collinear orders, with the relaxed crystal held. 20 runs were made, in cells of up to 56 atoms. The k-meshes have 16 to 36 points.", "The Curie–Weiss temperature is much rougher than an ordering temperature, and can have the wrong sign where couplings compete.", "A coupling's neighbours are the number of such pairs that an atom of its first site has, on average.", "With the same couplings, quantum spins S would have mean-field and Curie–Weiss temperatures (S + 1)/S times as large as these classical ones.", "For Cr, Mn, Fe and Ni, r²SCAN's couplings are about 1.2 to 2.2 times too strong (judging by Alaei et al., arXiv:2504.15764). Classical spins order too low, which partly hides that in the temperature.", "The remaining notes are on the crystal's structure and ground state.", "Without a U, the gap in r²SCAN+rVV10 of a compound with moments on an open d shell can be several times too narrow.", "r²SCAN+rVV10 can choose the wrong magnetic order, or give one to a crystal that really has none."], "caution": "The crystal's structure or ground state is in some doubt; see the notes after the results.", "values": {"curie_temperature_K": 11, "mean_field_temperature_K": 33, "curie_weiss_temperature_K": 33, "model_keeps_the_order": true, "magnon_bandwidth_meV": 17, "spin_wave_stiffness_meV_Å2": 11, "exchange_stiffness_pJ_per_m": 0.05, "mean_spins_with_what_they_induce_μB": {"Cr": 2.0}, "chief_couplings": [{"pair": "Cr–Cr", "distance_Å": 5.64, "neighbours": 2, "J_meV": -0.09}, {"pair": "Cr–Cr", "distance_Å": 6.18, "neighbours": 2, "J_meV": 4.08}, {"pair": "Cr–Cr", "distance_Å": 6.21, "neighbours": 2, "J_meV": 0.1}, {"pair": "Cr–Cr", "distance_Å": 6.7, "neighbours": 2, "J_meV": -0.22}, {"pair": "Cr–Cr", "distance_Å": 6.89, "neighbours": 4, "J_meV": 0.19}, {"pair": "Cr–Cr", "distance_Å": 9.01, "neighbours": 2, "J_meV": 0.04}, {"pair": "Cr–Cr", "distance_Å": 9.13, "neighbours": 4, "J_meV": -0.03}]}, "structure": {"cell": {"a": 9.053, "b": 6.699, "c": 12.032}, "sites": [["Ba", "4c", 0.0248, 0.25, 0.1696], ["Ba", "4c", 0.3641, 0.25, 0.9067], ["Cr", "4c", 0.2694, 0.25, 0.5736], ["S", "4c", 0.0074, 0.25, 0.8994], ["S", "4c", 0.1931, 0.25, 0.4026], ["S", "8d", 0.1679, 0.5074, 0.6469]], "relaxed_in": "r²SCAN+rVV10", "starting_structure": "a calculated one from the Alexandria database"}, "ground_state": {"method": "r²SCAN+rVV10", "program": "dft", "energy_above_hull_meV_per_atom": 25, "magnetic_order": "ferromagnetic", "kind_of_order_is_decided_in_this_method": false}, "notes_on_the_results": {"notes": ["They are fitted to E = −Σ J e·e over pairs of unit vectors, so a positive J favours parallel spins. There are 8 couplings, out to 9.1 Å, which take in those of longer bonds. Of the couplings, 1 is too small to tell from none, and taken as none. The fit misses the energies by 0.03 meV per spin, where those energies span 8.8 meV per spin.", "All of one atom's couplings add up to: Cr +8.45 meV.", "In the model this order is stable against every small turn, so no spiral, canting or other order lies lower.", "The magnons are from linear spin-wave theory without anisotropy. Their stiffness is the geometric mean of three principal values that run from 2.1 to 36 meV Å².", "The remaining notes are on the crystal's structure and ground state.", "The magnetic order is undecided, since the lowest states are too close to rank with confidence.", "The gap depends on the order: in r²SCAN+rVV10 and on the same k-points, another state, with opposed spins and no net moment, has a gap that is 0.18 eV wider."]}, "run_times": {"this_property": ["r²SCAN+rVV10 single point, 20 runs (spin-polarised): from 20 s (28 atoms, 36 k-points) to 54 s (56 atoms, 16 k-points) on 16 vCPUs (AMD EPYC), summing to 12 min.", "UppASD, classical Heisenberg Monte Carlo temperature scan with the model's ground state and spin waves (4 spins and 36 couplings per cell, supercells of some thousands of spins): 26 s on 16 vCPUs (AMD EPYC).", "Together these used 3.4 vCPU-hours."]}}